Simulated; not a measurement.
{"formula": "Ba2FeSbO6", "space_group": "Fm-3m", "property": "relaxed structure and formation energy", "method": {"name": "r²SCAN+U (U = 2.5 eV on Fe)", "program": "dft", "known_error": "On oxides and halides with a U in our tests, it missed measured formation enthalpies by 0.03 eV per atom and volumes by 1% on average. Its competing phases and elements may have used any of our builds. Put on one zero, their energies agreed within 0.13 meV per atom in nine of ten, but about one magnetic run in fifty ended in another state."}, "notes": ["A learned potential took the relaxation's first steps, and DFT finished it. No distortion of lower symmetry was looked for, except any that an order of spins or orbitals brings, so the crystal may be unstable against one.", "The values with spin–orbit coupling rest on a further run, with no atom moved and the spins started along c. All the others leave it out.", "The hull is built from a list of measured and predicted phases of these elements, in the same method. Most of those were relaxed by a learned potential and then loosely by DFT, which in a few left the potential's cell as it was.", "The energies of the metals with a U, and of O₂, F₂ and Cl₂, each have a shift that is fitted to measured formation enthalpies.", "The formation energy is relative to bcc Ba, Fe's fitted energy, rhombohedral Sb and O₂'s fitted energy.", "Our list of phases has no other structure of this formula, so none was compared.", "Its gap is called direct or indirect in the zone of the magnetic cell, which is twice as large as the crystal's primitive cell and folds its bands.", "In our tests on oxides, the gap in r²SCAN with a U missed measured ones by 0.5 eV on average, and was about as often too wide as too narrow.", "r²SCAN+U can choose the wrong magnetic order, or give one to a crystal that really has none."], "values": {"formation_energy_eV_per_atom": -2.432, "energy_above_hull_meV_per_atom": 0, "band_gap_eV": 2.36, "gap_is_direct": false, "least_direct_gap_eV": 2.45, "density_g_per_cm3": 6.82, "volume_Å3_per_atom": 13.34, "magnetic_order": "antiferromagnetic", "kind_of_order_is_decided_in_this_method": true, "net_moment_μB_per_formula_unit": 0.0, "formation_energy_with_spin_orbit_eV_per_atom": -2.428, "band_gap_with_spin_orbit_eV": 2.35, "dimensions_of_bonding": 3, "is_polar": false, "nearest_neighbours_Å": {"Sb–O": 2.0, "Fe–O": 2.05, "Ba–O": 2.87}, "neighbours": {"Ba": "12 O at 2.87 Å [BaO₁₂ cuboctahedron]", "Fe": "6 O at 2.05 Å [FeO₆ octahedron]", "Sb": "6 O at 2.00 Å [SbO₆ octahedron]", "O": "1 Sb at 2.00 Å, 1 Fe at 2.05 Å (Sb–O–Fe 180°) and 4 Ba at 2.87 Å"}, "shortest_distances_of_other_pairs_Å": {"Ba–Fe": 3.51, "Ba–Sb": 3.51}, "lowest_mixture_of_other_formulas": [{"formula": "Ba4Sb2O9", "space_group": "P6_3/m", "share_of_atoms": 0.5, "formation_energy_eV_per_atom": -2.574, "structure_is_by_analogy": true}, {"formula": "BaFe2O4", "space_group": "Cmc2_1", "share_of_atoms": 0.35, "formation_energy_eV_per_atom": -2.172, "structure_is_from": "the Materials Project"}, {"formula": "BaSb2O6", "space_group": "P-31m", "share_of_atoms": 0.15, "formation_energy_eV_per_atom": -2.174, "structure_is_from": "the Materials Project"}], "energy_above_that_mixture_meV_per_atom": -59}, "structure": {"cell": {"a": 8.111}, "sites": [["Ba", "8c", 0.25, 0.25, 0.25], ["Fe", "4a", 0, 0, 0], ["Sb", "4b", 0.5, 0.5, 0.5], ["O", "24e", 0.253, 0, 0]], "relaxed_in": "r²SCAN+U (U = 2.5 eV on Fe)", "before_relaxation": {"source": "a calculated one from the Alexandria database", "space_group": "Fm-3m", "cell": {"a": 8.206}, "sites": [["Ba", "8c", 0.25, 0.25, 0.25], ["Fe", "4a", 0, 0, 0], ["Sb", "4b", 0.5, 0.5, 0.5], ["O", "24e", 0.2528, 0, 0]]}}, "notes_on_the_results": {"notes": ["Through its 12 O, Ba shares faces with 6 Ba, 4 Fe and 4 Sb, and corners with 12 Ba. Through its 6 O, Fe shares faces with 8 Ba, and corners with 6 Sb. Through its 6 O, Sb shares faces with 8 Ba, and corners with 6 Fe.", "The relaxed crystal is itself among the listed phases, one from Alexandria.", "Occupations of the d shells' natural orbitals, out of 1 for each spin, with U = 2.5 eV on Fe: Fe, majority 1.00 × 3, 0.99, 0.98 and minority 0.23, 0.22, 0.11 × 3."]}, "run_times": {"relaxation_and_ground_state": ["The learned potential PET-OMat, first guess at the structure, which DFT may not use (10 atoms): 11 s on 4 vCPUs (AMD EPYC).", "r²SCAN+U single point, 8 runs: from 5 s (10 atoms, 4×4×4 k-mesh, light settings) to 14 s (20 atoms, 32 k-points, spin-polarised, light settings) on 4 vCPUs (AMD EPYC), summing to 81 s.", "r²SCAN+U single point (20 atoms, 150 k-points, spin-polarised): 12 s on 16 vCPUs (AMD EPYC).", "r²SCAN+U relaxation (10 atoms, 4×4×4 k-mesh, spin-polarised, 5 steps): 13 s on 4 vCPUs (AMD EPYC).", "r²SCAN+U relaxation (20 atoms, 36 k-points, spin-polarised, 4 steps): 10 s on 16 vCPUs (AMD EPYC).", "r²SCAN+U single point with band energies, 2 runs (20 atoms, 150 k-points, spin-polarised): 13 s (bands at 38 k-points) and 23 s (bands at 65 k-points) on 16 vCPUs (AMD EPYC).", "r²SCAN+U single point with band energies (20 atoms, 36 k-points, bands at 10 k-points, spin-polarised): 19 s on 4 vCPUs (AMD EPYC).", "r²SCAN+U+SOC single point with band energies (20 atoms, 36 k-points, bands at 10 k-points): 65 s on 16 vCPUs (AMD EPYC).", "Together these used 41 vCPU-minutes."]}}